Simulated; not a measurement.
{"material": "amorphous Si₇₂La₂₈ oxynitride with 69% N", "family": "silicate glasses and oxynitrides", "design": {"base": "Si", "second": "La", "second_percent": 28, "third": null, "third_percent": 0, "fourth": null, "fourth_percent": 0, "nitrogen": 69}, "nominal_atomic_percent": {"La": 11.75, "N": 40.04, "O": 17.99, "Si": 30.22}, "method": "One cell of this glass, which learned potentials quenched from the melt and DFT then relaxed. One cell's values scatter about the glass's. Springs kept the hot anions from pairing. So fast a quench leaves more disorder than a real glass has, and the composition may really crystallise or unmix. VASP then calculated the cells in r²SCAN+rVV10 at one k-point, without spin. A cell counts as relaxed if no force is over 0.15 eV/Å. A learned potential proposes how the ions follow a strain or a field, and directions in which it slides are pinned. That can leave one cell's modulus a fifth too high. The moduli are Voigt's averages, an upper bound. Neighbours are counted within 1.32 times the cation's usual distance to its three nearest anions, and their means are over the cations. The mean bond length averages each kind of bond's median. The formation energy is from the elements' crystals and molecules, whose runs had their own cutoff and k-meshes, with no correction. The electrons' responses are plain r²SCAN's. The spectrum is of independent electrons on a finer mesh, with the empty bands raised by HSE06's shift. Tauc's line is fitted where α is 30,000 to 200,000 per cm, and no gap is given where it ends well below the cells' lowest transitions. The index is at 633 nm, from ε∞ in a finite field, with that spectrum's dispersion.", "check_against_measurements": {"summary": "Against measurements on dense films and bulk glasses of oxides and oxynitrides, this method's mean error, and its root-mean-square error in a change, were: density 1% low and 5% (45 cases); Young's modulus 18% low and 21% (29 cases); index 1% high and 3% (34 cases); dielectric constant κ 3% low and 37% (76 cases); Tauc gap 13% low and 23% (31 cases, and 1 with no value). Over amorphous materials of all sorts, they were 1% high and 2% for 50 bond lengths, and 1% high and 13% for 53 coordination numbers. No formation energy or thermal conductivity was compared.", "properties": {"density": {"bar": "met", "least_change_taken_as_resolved": "12%"}, "Young's modulus": {"bar": "missed, with an error in a change of 21% (23% among films), against a bar of 11% and 64% for predicting no change", "least_change_taken_as_resolved": "26%"}, "refractive index": {"bar": "missed, with an error in a change of 4.1% among films, against a bar of 3.5% and 19% for predicting no change", "least_change_taken_as_resolved": "7%"}, "dielectric constant κ": {"bar": "missed, with an error in a change of 37% (45% among films), against a bar of 15% and 90% for predicting no change", "least_change_taken_as_resolved": "57%"}, "Tauc gap": {"bar": "missed, with an error in a change of 23%, against a bar of 9% and 39% for predicting no change", "least_change_taken_as_resolved": "26%"}, "mean bond length": {"bar": "missed, with an error in a change of 2.7% among films, against a bar of 2% and 22% for predicting no change", "least_change_taken_as_resolved": "4%"}, "mean coordination number": {"bar": "missed, with an error in a change of 13% (15% among films), against a bar of 10% and 69% for predicting no change", "least_change_taken_as_resolved": "17%"}}}, "atoms_in_the_cell": {"La": 12, "N": 40, "O": 18, "Si": 30}, "density_g_per_cm3": 4.167, "youngs_modulus_gpa": 132.896, "mean_coordination": 4.786, "mean_bond_length_angstrom": 2.085, "formation_energy_ev_per_atom": -1.876, "static_dielectric_constant": 13.182, "refractive_index": 2.06, "tauc_gap_ev": 3.984, "bulk_modulus_gpa": 107.241, "shear_modulus_gpa": 51.372, "electronic_dielectric_constant": 4.094, "hse06_gap_between_levels_at_gamma_ev": 3.245, "failures": [], "structure_from_the_learned_potential": {"cubic_cell_side_angstrom": 11.019, "positions_angstrom": {"La": [[6.204, 10.776, 8.696], [3.24, 3.305, 7.875], [2.721, 2.678, 1.802], [10.907, 8.953, 9.687], [6.531, 9.457, 4.096], [4.035, 9.588, 10.938], [10.875, 7.355, 6.017], [1.005, 0.152, 5.529], [8.342, 4.844, 4.95], [5.389, 6.73, 8.28], [7.867, 1.49, 1.035], [5.002, 6.387, 2.368]], "N": [[8.32, 10.248, 5.368], [10.331, 3.509, 5.048], [5.952, 4.587, 6.797], [4.611, 9.283, 2.202], [8.396, 3.46, 7.63], [7.868, 2.309, 4.955], [5.942, 0.306, 6.127], [0.552, 4.331, 2.663], [2.724, 8.225, 9.209], [10.367, 4.673, 9.237], [11.016, 9.679, 1.606], [2.014, 8.651, 6.344], [10.267, 0.846, 4.125], [9.362, 6.062, 3.005], [6.318, 3.226, 0.273], [1.23, 5.449, 5.243], [8.389, 10.436, 2.67], [10.548, 9.131, 4.281], [4.125, 10.047, 7.853], [0.5, 3.558, 0.116], [3.06, 5.989, 7.438], [8.84, 6.339, 7.286], [2.063, 5.526, 9.969], [2.103, 2.751, 4.295], [9.991, 1.17, 6.7], [5.086, 2.591, 4.815], [9.565, 9.182, 7.567], [2.168, 9.375, 3.646], [0.969, 0.013, 10.487], [1.112, 2.317, 8.634], [3.218, 1.067, 6.171], [4.942, 5.704, 10.419], [0.614, 1.594, 1.799], [8.582, 8.067, 1.134], [8.641, 10.237, 10.89], [7.024, 5.836, 1.168], [1.312, 10.492, 7.973], [7.272, 5.001, 9.26], [5.703, 2.47, 8.616], [3.628, 3.181, 10.322]], "O": [[7.04, 7.394, 3.281], [3.72, 4.613, 5.359], [0.84, 7.207, 2.78], [6.023, 5.034, 4.084], [3.716, 0.741, 3.47], [10.921, 6.182, 0.644], [8.513, 7.781, 9.526], [4.259, 9.601, 5.193], [8.148, 0.557, 7.978], [9.236, 3.027, 1.66], [5.156, 0.807, 10.685], [9.629, 2.015, 9.517], [2.518, 10.813, 1.463], [3.511, 7.068, 4.757], [0.544, 7.071, 8.337], [6.241, 8.833, 10.375], [3.31, 4.924, 1.39], [6.891, 8.417, 7.531]], "Si": [[8.872, 5.02, 8.432], [0.456, 5.179, 10.521], [5.193, 2.445, 10.285], [8.075, 6.755, 2.124], [2.958, 8.595, 4.988], [9.082, 1.933, 7.948], [0.842, 3.97, 4.418], [10.895, 5.929, 2.32], [1.211, 0.713, 9.038], [5.283, 4.256, 5.27], [3.47, 1.896, 4.718], [6.699, 3.747, 8.079], [2.56, 9.314, 7.854], [6.417, 1.663, 5.318], [6.498, 4.916, 10.882], [9.208, 9.649, 1.43], [8.405, 7.922, 7.86], [10.84, 3.072, 1.653], [9.41, 10.431, 4.068], [9.587, 2.004, 5.098], [2.1, 6.705, 8.679], [2.766, 5.863, 5.746], [0.6, 8.811, 3.033], [10.927, 3.045, 9.608], [7.833, 8.692, 10.733], [0.875, 0.118, 1.133], [3.386, 10.257, 2.787], [4.344, 10.847, 6.367], [9.025, 10.621, 6.82], [3.506, 4.863, 10.776]]}}, "structure_relaxed_by_dft": {"cubic_cell_side_angstrom": 11.019, "positions_angstrom": {"La": [[6.204, 10.779, 8.703], [3.269, 3.325, 7.863], [2.715, 2.652, 1.775], [10.898, 8.942, 9.704], [6.522, 9.455, 4.106], [4.02, 9.597, 10.92], [10.871, 7.333, 5.998], [1.004, 0.122, 5.541], [8.319, 4.861, 4.951], [5.392, 6.762, 8.308], [7.828, 1.501, 1.051], [5.003, 6.393, 2.356]], "N": [[8.323, 10.253, 5.365], [10.334, 3.524, 5.056], [5.964, 4.606, 6.789], [4.607, 9.269, 2.191], [8.403, 3.471, 7.638], [7.875, 2.321, 4.963], [5.949, 0.291, 6.129], [0.536, 4.329, 2.664], [2.714, 8.227, 9.219], [10.369, 4.674, 9.247], [11.015, 9.672, 1.592], [2.011, 8.638, 6.35], [10.28, 0.849, 4.13], [9.366, 6.073, 3.029], [6.328, 3.243, 0.263], [1.24, 5.455, 5.241], [8.392, 10.45, 2.668], [10.548, 9.134, 4.283], [4.125, 10.038, 7.858], [0.516, 3.554, 0.119], [3.063, 5.987, 7.455], [8.857, 6.343, 7.269], [2.068, 5.528, 9.989], [2.107, 2.757, 4.282], [9.981, 1.169, 6.697], [5.09, 2.589, 4.828], [9.566, 9.193, 7.571], [2.169, 9.376, 3.643], [0.959, 0.017, 10.481], [1.141, 2.323, 8.621], [3.212, 1.058, 6.165], [4.94, 5.695, 10.426], [0.59, 1.584, 1.812], [8.571, 8.069, 1.136], [8.631, 10.223, 10.871], [7.026, 5.847, 1.174], [1.308, 10.488, 7.973], [7.273, 5.022, 9.255], [5.697, 2.49, 8.612], [3.627, 3.166, 10.349]], "O": [[7.045, 7.388, 3.304], [3.715, 4.602, 5.388], [0.836, 7.208, 2.786], [6.003, 5.027, 4.076], [3.744, 0.743, 3.46], [10.91, 6.182, 0.65], [8.509, 7.768, 9.512], [4.256, 9.595, 5.194], [8.133, 0.572, 7.978], [9.227, 3.035, 1.631], [5.181, 0.815, 10.688], [9.667, 2.004, 9.498], [2.516, 10.831, 1.463], [3.528, 7.066, 4.769], [0.539, 7.058, 8.353], [6.232, 8.796, 10.34], [3.316, 4.911, 1.408], [6.898, 8.399, 7.494]], "Si": [[8.879, 5.033, 8.431], [0.457, 5.179, 10.53], [5.2, 2.456, 10.282], [8.082, 6.756, 2.136], [2.953, 8.593, 4.988], [9.087, 1.942, 7.941], [0.844, 3.973, 4.414], [10.894, 5.924, 2.328], [1.211, 0.716, 9.031], [5.279, 4.251, 5.278], [3.471, 1.901, 4.721], [6.704, 3.761, 8.073], [2.558, 9.312, 7.861], [6.427, 1.662, 5.339], [6.505, 4.933, 10.88], [9.196, 9.652, 1.42], [8.419, 7.924, 7.843], [10.833, 3.071, 1.648], [9.411, 10.439, 4.066], [9.599, 2.012, 5.103], [2.102, 6.699, 8.698], [2.773, 5.864, 5.761], [0.593, 8.816, 3.03], [10.957, 3.047, 9.6], [7.827, 8.673, 10.728], [0.863, 0.12, 1.126], [3.388, 10.26, 2.781], [4.347, 10.844, 6.37], [9.019, 10.631, 6.82], [3.508, 4.85, 10.784]]}}, "run_times": ["melt and quench on the learned potential PET-MAD-S 1.6 (with VASP's single points, to correct its pressure), 6 runs (98 to 100 atoms): 6,746 to 7,704 s each on 4 vCPUs (AMD EPYC).", "r²SCAN+rVV10 relaxation in VASP, 6 runs (98 to 100 atoms): 298 to 1,085 s each on 16 vCPUs (AMD EPYC, Intel Xeon).", "r²SCAN response to a field in VASP, 4 runs (98 to 100 atoms): 1,484 to 2,953 s each on 16 vCPUs (AMD EPYC, Intel Xeon).", "r²SCAN+rVV10 force constants in VASP, 4 runs (98 to 100 atoms): 539 to 1,077 s each on 16 vCPUs (AMD EPYC).", "r²SCAN+rVV10 elastic constants in VASP, 6 runs (98 to 100 atoms): 938 to 1,496 s each on 16 vCPUs (AMD EPYC).", "HSE06 levels in VASP, 4 runs (98 to 100 atoms): 151 to 305 s each on 16 vCPUs (AMD EPYC, Intel Xeon).", "r²SCAN optical spectrum in VASP, 4 runs (98 to 100 atoms): 775 to 886 s each on 16 vCPUs (AMD EPYC).", "r²SCAN response to a field in VASP (again, by damped steps, as the Born charges had missed their sum rule) (100 atoms): 3,096 s on 16 vCPUs (AMD EPYC)."]}